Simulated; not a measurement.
{"formula": "Tl2RaS2", "space_group": "R-3m", "property": "relaxed structure and formation energy", "method": {"name": "r²SCAN+rVV10", "program": "our DFT code", "known_error": "On layered crystals in our tests, it missed measured formation enthalpies by 0.08 eV per atom and volumes by 1.9% on average."}, "notes": ["A learned potential took the relaxation's first steps, and DFT finished it. No distortion of lower symmetry was looked for, except any that an order of spins or orbitals brings, so the crystal may be unstable against one.", "The values with spin–orbit coupling rest on a further run, with no atom moved. All the others leave it out. In our tests on six compounds, our DFT code and VASP differed by 0.01 eV per atom on average in the coupling's effect on the formation energy.", "The hull is built from a list of measured and predicted phases of these elements, in the same method. Most of those were relaxed by a learned potential and then loosely by DFT, which in a few left the potential's cell as it was.", "Without spin–orbit coupling, which lowers free atoms of Tl, Pb, Bi and Po, the cohesive energy is too high.", "The formation energy is relative to hcp Tl, bcc Ra and orthorhombic S₈.", "Our list of phases has no other structure of this formula, so none was compared.", "Nearly all the compounds of Ra from which the hull is built are copies of like elements' compounds, so a missing competing phase is likelier than usual.", "Radium has no stable isotope, so this crystal is radioactive.", "The gap in r²SCAN+rVV10 is typically 20 to 30% too narrow, by our tests.", "With spin–orbit coupling a gap in r²SCAN+rVV10 is usually too narrow, so it needn't be nearer the real one than the gap without."], "values": {"formation_energy_eV_per_atom": -1.155, "energy_above_hull_meV_per_atom": 12, "cohesive_energy_eV_per_atom": 3.66, "band_gap_eV": 1.95, "gap_is_direct": false, "least_direct_gap_eV": 2.0, "density_g_per_cm3": 7.26, "volume_Å3_per_atom": 31.97, "magnetic_order": "none", "formation_energy_with_spin_orbit_eV_per_atom": -1.11, "band_gap_with_spin_orbit_eV": 1.76, "least_direct_gap_with_spin_orbit_eV": 1.76, "dimensions_of_bonding": 2, "is_polar": false, "nearest_neighbours_Å": {"Tl–S": 3.0, "Ra–S": 3.22}, "neighbours": {"Tl": "3 S at 3.00 Å and 3 Tl at 3.47 Å", "Ra": "6 S at 3.22 Å [RaS₆ octahedron]", "S": "3 Tl at 3.00 Å and 3 Ra at 3.22 Å"}, "lowest_mixture_of_other_formulas": [{"formula": "Tl2S", "space_group": "P3", "share_of_atoms": 0.6, "formation_energy_eV_per_atom": -0.418, "structure_is_from": "the Materials Project"}, {"formula": "RaS", "space_group": "Fm-3m", "share_of_atoms": 0.4, "formation_energy_eV_per_atom": -2.289, "structure_is_by_analogy": true}], "energy_above_that_mixture_meV_per_atom": 12}, "structure": {"cell": {"a": 4.462, "c": 27.811}, "sites": [["Tl", "6c", 0, 0, 0.2086], ["Ra", "3a", 0, 0, 0], ["S", "6c", 0, 0, 0.4028]], "relaxed_in": "r²SCAN+rVV10", "before_relaxation": {"source": "a guess, made by putting other elements into another crystal's structure, with its cell estimated from like compounds, by learned potentials and a fit to DFT's volumes", "space_group": "R-3m", "cell": {"a": 4.436, "c": 28.966}, "sites": [["Tl", "6c", 0, 0, 0.2111], ["Ra", "3a", 0, 0, 0], ["S", "6c", 0, 0, 0.4026]]}}, "notes_on_the_results": {"notes": ["Through its 3 S, Tl shares edges with 3 Ra, and corners with 6 Tl (Tl–S–Tl 96°) and 3 Ra. Through its 6 S, Ra shares edges with 6 Tl and 6 Ra, and corners with 6 Tl.", "The strongest bonds, judged by their lengths, form layers, and the shortest contact between those is Tl–Tl at 3.47 Å.", "The relaxed crystal is itself among the listed phases, one built by analogy with a form of Tl₂BaS₂.", "No moments survive from a start with parallel spins.", "The band gap is indirect, from Γ to the zone-boundary point k = (0.5, 0, 0.5). The least direct gap lies at Γ. Here k is in the reciprocal axes of the conventional cell."]}, "run_times": {"relaxation_and_ground_state": ["The learned potential PET-MAD, first guess at the structure, which DFT may not use (5 atoms): 13 s on 4 vCPUs (Intel Xeon).", "Our DFT code, r²SCAN+rVV10 single point, 2 runs (5 atoms): 6 s (49 k-points) and 38 s (50 k-points, spin-polarised) on 4 vCPUs.", "Our DFT code, r²SCAN+rVV10 relaxation (5 atoms, 50 k-points, 10 steps): 94 s on 4 vCPUs (Intel Xeon).", "Our DFT code, r²SCAN+rVV10 relaxation (5 atoms, 338 k-points, 3 steps): 18 s on 16 vCPUs (Intel Xeon).", "Our DFT code, r²SCAN+rVV10 single point with band energies, 2 runs (5 atoms, 50 k-points): 6 s (bands at 9 k-points) and 24 s (bands at 48 k-points) on 4 vCPUs.", "Our DFT code, r²SCAN+rVV10+SOC single point with band energies (5 atoms, 49 k-points, bands at 8 k-points): 58 s on 4 vCPUs (Intel Xeon).", "Our DFT code, r²SCAN+rVV10+SOC single point with band energies (5 atoms, 49 k-points, with a search for the band edges over many further k-points): 40 s on 16 vCPUs (Intel Xeon).", "Together these used 31 vCPU-minutes."]}}